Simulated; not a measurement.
{"formula": "C12H8CoN4O2", "space_group": "P2_1/c", "property": "relaxed structure and formation energy", "method": {"name": "r²SCAN+rVV10", "program": "dft", "known_error": "On molecular and organic crystals with hydrogen in our tests, none with a Hubbard U, it put 14 formation energies 0.1 eV per atom below their measured enthalpies, and made volumes 5% too small, on average. Its competing phases and elements may have used one too. Put on one zero, their energies agreed within 0.13 meV per atom in nine of ten, but about one magnetic run in fifty ended in another state."}, "notes": ["The hull is built from a list of measured and predicted phases of these elements, in the same method. Most of those were relaxed by a learned potential and then loosely by DFT, which in a few left the potential's cell as it was.", "In our tests the cohesive energies of 22 transition metals missed by 0.4 eV per atom on average, and a compound carries its elements' errors in proportion.", "The formation energy leaves out zero-point energy, which matters with so much hydrogen.", "An organic compound can lie far above the hull and still keep, since its bonds change only over high barriers.", "The groups are judged by their atoms' distances, and leave out bonds to metals.", "A label such as C1 counts that element's sites, in the structure's order.", "The formation energy is relative to ferromagnetic fcc Co (lower in r²SCAN+rVV10 than its usual form), graphite, O₂ molecules, N₂ molecules and H₂ molecules.", "Our list of phases has no other structure of this formula, so none was compared.", "Its gap is called direct or indirect in the zone of the magnetic cell, which is twice as large as the crystal's primitive cell and folds its bands.", "Without a U, the gap in r²SCAN+rVV10 of a compound with moments on an open d shell can be several times too narrow.", "r²SCAN+rVV10 can choose the wrong magnetic order, or give one to a crystal that really has none."], "caution": "Some of these results are doubtful; see the notes after them.", "structure": {"cell": {"a": 4.901, "b": 10.47, "c": 10.762, "beta": 91.13}, "sites": [["Co", "2a", 0, 0, 0], ["C", "4e", 0.0942, 0.2407, 0.1554], ["C", "4e", 0.2255, 0.1748, 0.7353], ["C", "4e", 0.2568, 0.0684, 0.2652], ["C", "4e", 0.386, 0.2222, 0.8329], ["C", "4e", 0.4027, 0.1459, 0.347], ["C", "4e", 0.4551, 0.6347, 0.5855], ["O", "4e", 0.1998, 0.6561, 0.5714], ["N", "4e", 0.1078, 0.1135, 0.1691], ["N", "4e", 0.4132, 0.038, 0.9636], ["H", "4e", 0.0248, 0.7263, 0.9243], ["H", "4e", 0.2064, 0.0727, 0.7219], ["H", "4e", 0.261, 0.5346, 0.7755], ["H", "4e", 0.4725, 0.6045, 0.0791]], "relaxed_in": "r²SCAN+rVV10", "before_relaxation": {"source": "a measured one from the Crystallography Open Database", "space_group": "P2_1/c", "cell": {"a": 4.965, "b": 10.781, "c": 10.927, "beta": 93.46}, "sites": [["Co", "2a", 0, 0, 0], ["C", "4e", 0.0877, 0.2411, 0.1545], ["C", "4e", 0.2161, 0.1745, 0.7332], ["C", "4e", 0.2614, 0.0779, 0.2663], ["C", "4e", 0.3794, 0.2165, 0.8324], ["C", "4e", 0.4018, 0.1557, 0.3479], ["C", "4e", 0.4609, 0.629, 0.5867], ["O", "4e", 0.2053, 0.6477, 0.5765], ["N", "4e", 0.1078, 0.1178, 0.1688], ["N", "4e", 0.41, 0.0387, 0.9637], ["H", "4e", 0.0184, 0.7286, 0.912], ["H", "4e", 0.1934, 0.0899, 0.7198], ["H", "4e", 0.2739, 0.5071, 0.7798], ["H", "4e", 0.4898, 0.623, 0.0876]]}}, "values": {"formation_energy_eV_per_atom": -0.098, "energy_above_hull_meV_per_atom": 242, "cohesive_energy_eV_per_atom": 5.32, "band_gap_eV": 1.38, "gap_is_direct": true, "least_direct_gap_eV": 1.38, "density_g_per_cm3": 1.8, "volume_Å3_per_atom": 10.22, "magnetic_order": "antiferromagnetic", "kind_of_order_is_decided_in_this_method": true, "net_moment_μB_per_formula_unit": 0.0, "covalent_groups_of_non_metals_per_formula_unit": {"C12H8N4O2": 1}, "dimensions_of_bonding": 3, "is_polar": false, "nearest_neighbours_Å": {"C–H": 1.08, "C–O": 1.28, "C–N": 1.32, "C–C": 1.38, "Co–O": 2.05}, "neighbours": {"Co": "2 O at 2.05 Å and 4 N (2 at 2.11 and 2 at 2.23 Å) [CoO₂N₄ octahedron, angles 76 to 104°]", "C1 and C3": "1 H at 1.08 Å, 1 N at 1.34 Å and 1 C at 1.38 Å (N–C–C 123°)", "C2 and C5": "1 H at 1.08 Å and 2 C at 1.38 to 1.39 Å (C–C–C 119°)", "C4": "3 C (2 at 1.39 and 1 at 1.48 Å)", "C6": "1 O at 1.28 Å, 1 N at 1.32 Å (O–C–N 125°) and 1 C at 1.48 Å", "O": "1 C at 1.28 Å and 1 Co at 2.05 Å (C–O–Co 111°)", "N1": "2 C at 1.34 Å (117° apart) and 1 Co at 2.23 Å", "N2": "1 C at 1.32 Å, 1 N at 1.39 Å (C–N–N 111°) and 1 Co at 2.11 Å", "H1, H2, H3 and H4": "1 C at 1.08 Å"}, "lowest_mixture_of_other_formulas": [{"formula": "NH4CH2O2N", "space_group": "Ibam", "share_of_atoms": 0.407, "formation_energy_eV_per_atom": -0.731, "structure_is_from": "the Materials Project"}, {"formula": "C", "share_of_atoms": 0.37}, {"formula": "C3H6N6", "space_group": "P2_1/c", "share_of_atoms": 0.185, "formation_energy_eV_per_atom": -0.23}, {"formula": "Co", "share_of_atoms": 0.037}], "energy_above_that_mixture_meV_per_atom": 242}, "measured": ["Measured at an unlisted temperature: a = 4.965 Å, b = 10.781 Å, c = 10.927 Å and β = 93.46° (Inorganic Chemistry, 2009; COD 4302917). The relaxed volume is 5.4% smaller. In the measured cell, the relaxed fractional coordinates put every atom but H within 0.11 Å of its measured place, and every H within 0.31 Å. A measured place of H is often rough, above all where it was found with X-rays, which hardly see H and put it too near the atom that it is bonded to."], "notes_on_the_results": {"notes": ["DFT reaches this structure both by itself and after a learned potential has taken the relaxation's first steps. No distortion of lower symmetry was looked for, except any that an order of spins or orbitals brings, so the crystal may be unstable against one.", "Its volume ends 5% smaller than in the measured structure from which it began."]}, "run_times": {"relaxation_and_ground_state": ["The learned potential PET-OMat, first guess at the structure, which DFT may not use (54 atoms): 35 s on 4 vCPUs (AMD EPYC).", "r²SCAN+rVV10 single point, 12 runs: from 7 s (54 atoms, 12 k-points, light settings) to 46 s (54 atoms, 72 k-points, spin-polarised) on 16 vCPUs, summing to 5.0 min.", "r²SCAN+rVV10 relaxation, 3 runs (54 atoms, spin-polarised): from 20 s (20 k-points, 2 steps) to 2.4 min (12 k-points, 11 steps) on 16 vCPUs (AMD EPYC), summing to 3.8 min.", "r²SCAN+rVV10 single point with band energies, 2 runs (108 atoms, 36 k-points, spin-polarised): 77 s (bands at 5 k-points) and 2.3 min (bands at 56 k-points) on 16 vCPUs (AMD EPYC).", "Together these used 3.3 vCPU-hours."]}}